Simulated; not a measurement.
{"formula": "CuGaSe2", "space_group": "I-42d", "property": "sound speeds, the Debye temperature, and rough estimates of the thermal conductivity", "method": {"name": "Christoffel's equation for sound, starting from the crystal as relaxed in r²SCAN+D4", "program": "dft", "run_in": "r²SCAN+D4", "by_quantity": ["Debye temperature, longitudinal speed of sound, transverse speed of sound: r²SCAN+D4, from the elastic constants"], "in_general": "The elastic constants, from strained cells in the ground state's own method, give the speeds and the Debye temperature. Cahill's model gives the conductivity of a glass, and Slack's formula a rough one for the crystal, with no scattering calculated and the anharmonicity guessed from Poisson's ratio. In our test on 51 measured crystals, with r²SCAN's elastic constants, Slack's was typically off by a factor of 2.6, either way. The ground state's own program gives the stresses. Our own scripts fit the elastic constants to them, and apply the published formulas."}, "values": {"longitudinal_sound_speed_of_a_polycrystal_in_km/s": 4.54, "shear_sound_speed_of_a_polycrystal_in_km/s": 2.4, "Debye_mean_of_the_sound_speeds_in_km/s": 2.66, "highest_sound_speed_in_any_direction_in_km/s": 4.85, "lowest_sound_speed_in_any_direction_in_km/s": 1.88, "acoustic_impedance_of_a_polycrystal_in_MRayl": 25.5, "Debye_temperature_from_the_elastic_constants_in_K": 284, "least_lattice_thermal_conductivity_at_300_K_by_Cahill's_model_in_W/(m_K)": 0.63, "lattice_thermal_conductivity_at_300_K_by_Slack's_formula_in_W/(m_K)": 3.7}, "structure": {"cell": {"a": 5.584, "c": 11.045}, "sites": [["Cu", "4a", 0, 0, 0], ["Ga", "4b", 0, 0, 0.5], ["Se", "8d", 0.2461, 0.25, 0.125]], "relaxed_in": "r²SCAN+D4", "starting_structure": "a measured one from the Crystallography Open Database"}, "notes_on_the_results": {"notes": ["Sound, from the elastic constants by the DFT code's r²SCAN+D4: in a polycrystal 4.54 km/s lengthwise and 2.40 in shear, from a bulk modulus of 72.6 GPa, a shear modulus of 32.4 GPa and a density of 5.62 g/cm³. Its acoustic impedance is 25.5 MRayl.", "The three waves' speeds in km/s are 4.21, 2.83 and 2.82 along a; 4.21, 2.82 and 2.82 along c. Over all directions they range from 1.88 to 4.85.", "Debye temperature: 284 K, from a mean speed of 2.66 km/s, which is over the single crystal's directions and weights the slowest waves most.", "Cahill's model gives 0.63 W/(m K) at 300 K for the conductivity that its lattice would have as a glass, which is roughly the least that it could have.", "Slack's formula gives 3.7 W/(m K) at 300 K, for 8 atoms in the primitive cell and a Grüneisen parameter of 1.81, which is only guessed from Poisson's ratio, 0.31. No scattering of phonons was calculated.", "A scan of these strained cells with the program dftd4 found no sharp step in D4."]}, "run_times": {"this_calculation": ["r²SCAN+D4 relaxation in a fixed cell for the elastic constants, 4 runs (8 atoms, 288 k-points, 5 steps): 46 s to 3.1 min each on 16 vCPUs, summing to 5.5 min.", "r²SCAN+D4 relaxation in a fixed cell for the elastic constants (8 atoms, 288 k-points, 2 steps): 35 s on 4 vCPUs (AMD EPYC).", "dftd4, D4 dispersion coefficients under strain (8 atoms): 1 s on 4 vCPUs (AMD EPYC).", "Together these used 91 vCPU-minutes."]}}